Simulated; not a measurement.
{"formula": "Al2V4O9", "space_group": "C2/c", "property": "relaxed structure and formation energy", "method": {"name": "r²SCAN+U (U = 1 eV on V)", "program": "dft", "known_error": "On oxides and halides with a U in our tests, it missed measured formation enthalpies by 0.03 eV per atom and volumes by 1% on average. Its competing phases and elements may have used one too. Put on one zero, their energies agreed within 0.13 meV per atom in nine of ten, but about one magnetic run in fifty ended in another state."}, "notes": ["A learned potential took the relaxation's first steps, and DFT finished it. No distortion of lower symmetry was looked for, except any that an order of spins or orbitals brings, so the crystal may be unstable against one.", "The hull is built from a list of measured and predicted phases of these elements, in the same method. Most of those were relaxed by a learned potential and then loosely by DFT, which in a few left the potential's cell as it was.", "The energies of the metals with a U, and of O₂, F₂ and Cl₂, each have a shift that is fitted to measured formation enthalpies.", "A label such as V1 counts that element's sites, in the structure's order.", "The formation energy is relative to fcc Al, V's fitted energy and O₂'s fitted energy.", "Our list of phases has no other structure of this formula, so none was compared.", "Its gap is called direct or indirect in the zone of the magnetic cell, which is twice as large as the crystal's primitive cell and folds its bands.", "In our tests on oxides, the gap in r²SCAN with a U missed measured ones by 0.5 eV on average, and was about as often too wide as too narrow.", "r²SCAN+U can choose the wrong magnetic order, or give one to a crystal that really has none.", "With a U, an order of the d orbitals can distort a crystal far more than it really does."], "caution": "Some of these results are doubtful; see the notes after them.", "values": {"formation_energy_eV_per_atom": -2.781, "energy_above_hull_meV_per_atom": 30, "band_gap_eV": 0.89, "gap_is_direct": true, "least_direct_gap_eV": 0.89, "density_g_per_cm3": 4.63, "volume_Å3_per_atom": 9.61, "magnetic_order": "antiferromagnetic", "kind_of_order_is_decided_in_this_method": false, "net_moment_μB_per_formula_unit": 0.0, "dimensions_of_bonding": 3, "is_polar": false, "nearest_neighbours_Å": {"Al–O": 1.86, "V–O": 1.92}, "neighbours": {"Al": "6 O at 1.86 to 1.99 Å [AlO₆ octahedron, angles 78 to 101°]", "V1 and V2": "6 O at 1.92 to 2.11 Å [VO₆ octahedron, angles 79 to 104°]", "O1 and O3": "2 Al at 1.96 to 1.99 Å and 2 V at 1.92 to 2.01 Å", "O2, O4 and O5": "1 Al at 1.86 to 1.88 Å and 3 V at 1.97 to 2.11 Å"}, "shortest_distances_of_other_pairs_Å": {"Al–Al": 2.69, "V–V": 2.75, "Al–V": 2.88}, "lowest_mixture_of_other_formulas": [{"formula": "V2O3", "space_group": "C2/c", "share_of_atoms": 0.667, "formation_energy_eV_per_atom": -2.517, "structure_is_from": "the Materials Project"}, {"formula": "Al2O3", "space_group": "R-3c", "share_of_atoms": 0.333, "formation_energy_eV_per_atom": -3.397, "structure_is_from": "the Materials Project"}], "energy_above_that_mixture_meV_per_atom": 30}, "structure": {"cell": {"a": 8.612, "b": 4.951, "c": 13.522, "beta": 90.79}, "sites": [["Al", "8f", 0.001, 0.0047, 0.1504], ["V", "8f", 0.1643, 0.5, 0.0169], ["V", "8f", 0.165, 0.4909, 0.8139], ["O", "4e", 0, 0.2917, 0.25], ["O", "8f", 0.0098, 0.3272, 0.914], ["O", "8f", 0.1467, 0.1419, 0.7525], ["O", "8f", 0.1605, 0.1953, 0.4141], ["O", "8f", 0.1735, 0.1471, 0.0859]], "relaxed_in": "r²SCAN+U (U = 1 eV on V)", "before_relaxation": {"source": "a calculated one from the Alexandria database", "space_group": "P-3c1", "cell": {"a": 5.04, "c": 13.749}, "sites": [["Al", "4c", 0, 0, 0.1507], ["V", "4d", "1/3", "2/3", 0.0182], ["V", "4d", "1/3", "2/3", 0.3127], ["O", "6f", 0.289, 0, 0.25], ["O", "12g", 0.0284, 0.3476, 0.9138]]}}, "notes_on_the_results": {"notes": ["The crystal's relaxation began in space group P-3c1 with 30 atoms in the primitive cell, and didn't keep that symmetry.", "Through its 6 O, Al shares a face with 1 Al, edges with 3 V, and corners with 9 V. Through its 6 O, V1 shares a face with 1 V, edges with 3 V, and corners with 6 Al and 3 V (V–O–V 129 to 130°). Through its 6 O, V2 shares a face with 1 V, edges with 3 Al, and corners with 3 Al and 6 V (V–O–V 114 to 130°).", "The magnetic order is undecided, since the states that were compared may fill their orbitals differently.", "In rougher runs, whose k-points may differ, another magnetic order lies only 2.2 meV per V above the one that is given, and has a gap in r²SCAN+U that is about 0.5 eV wider.", "Against the structure on which the magnetic orders were first compared, the lowest one's relaxation shifts atoms by up to 0.05 Å.", "Occupations of the d shells' natural orbitals, out of 1 for each spin, with U = 1 eV on V: V1, majority 0.97, 0.96, 0.25, 0.24, 0.18 and minority 0.22, 0.20, 0.11, 0.08, 0.07; V2, majority 0.98, 0.96, 0.28, 0.24, 0.16 and minority 0.22, 0.21, 0.10, 0.07 × 2.", "The electrons with a U may settle in several states, and this is the lowest that a search found in this cell. The orbitals with a U have less symmetry than the starting structure, and the atoms were free to follow."]}, "run_times": {"relaxation_and_ground_state": ["The learned potential PET-OMat, first guess at the structure, which DFT may not use (30 atoms): 14 s on 4 vCPUs (Intel Xeon).", "r²SCAN+U single point, 4 runs (30 atoms): from 11 s (72 k-points, light settings) to 33 s (144 k-points, spin-polarised) on 4 vCPUs (AMD EPYC), summing to 84 s.", "r²SCAN+U single point, 60 runs (spin-polarised): from 9 s (30 atoms, 72 k-points, light settings) to 95 s (60 atoms, 72 k-points) on 16 vCPUs (AMD EPYC), summing to 18 min.", "r²SCAN+U search for the lowest filling of the orbitals, 3 runs (spin-polarised, light settings): from 58 s (60 atoms, 6 k-points) to 4.0 min (30 atoms, 9 k-points) on 4 vCPUs (AMD EPYC), summing to 7.2 min.", "r²SCAN+U relaxation, 4 runs (spin-polarised): from 22 s (30 atoms, 72 k-points, 7 steps) to 4.7 min (60 atoms, 36 k-points, 8 steps) on 16 vCPUs, summing to 8.1 min.", "r²SCAN+U single point with band energies, 2 runs (60 atoms, 72 k-points, spin-polarised): 52 s (bands at 11 k-points) and 2.0 min (bands at 82 k-points) on 16 vCPUs (AMD EPYC).", "Together these used 8.3 vCPU-hours."]}}